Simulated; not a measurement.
{"formula": "Fe2Pt2O7", "space_group": "Fd-3m", "property": "magnetic ground state among collinear orders", "method": {"name": "r²SCAN+U (U = 2.5 eV on Fe)", "program": "dft", "known_error": "On oxides and halides with a U in our tests, it told rightly whether a magnet has a net moment or is an antiferromagnet in 158 of 184, missed measured ordered moments by 0.3 μB on average, and gave an order to 10 of 11 that really have none. Its competing phases and elements may have used any of our builds. Put on one zero, their energies agreed within 0.13 meV per atom in nine of ten, but about one magnetic run in fifty ended in another state."}, "notes": ["The moments are spins alone, and a site's is that within a sphere whose radius is about 0.4 of its atom's shortest bond.", "A label such as O2 counts that element's sites, in the structure's order.", "The values with spin–orbit coupling rest on a further run, with no atom moved and the spins started along c. All the others leave it out.", "In our tests on oxides, the gap in r²SCAN with a U missed measured ones by 0.5 eV on average, and was about as often too wide as too narrow."], "caution": "Some of these results are doubtful; see the notes after them.", "values": {"magnetic_order": "antiferromagnetic", "kind_of_order_is_decided_in_this_method": true, "net_moment_μB_per_formula_unit": 0.0, "site_moments_μB": {"Fe": [4.05, -4.05], "O2": [0.12, -0.12, 0.0]}, "with_spin_orbit": {"sizes_of_spin_moments_μB": {"Fe": 4.05}}, "without_it_on_the_same_k_points": {"sizes_of_spin_moments_μB": {"Fe": 4.05}}, "list_of_orders": [{"order": "the ground state's order (spins opposed in 2/3 of the Fe–Fe pairs at 3.44 Å and 2/3 at 5.95 Å)", "energy_meV_per_magnetic_atom": -36}, {"order": "spins opposed in 2/3 of the Fe–Fe pairs at 3.44 Å and 1/3 at 5.95 Å", "energy_meV_per_magnetic_atom": -34}, {"order": "spins opposed in half of the Fe–Fe pairs at 3.44 Å and half at 5.95 Å", "energy_meV_per_magnetic_atom": -27}, {"order": "spins opposed in 1/3 of the Fe–Fe pairs at 3.44 Å and 2/3 at 5.95 Å", "energy_meV_per_magnetic_atom": -18.6}, {"order": "parallel spins", "energy_meV_per_magnetic_atom": 0}]}, "structure": {"origin_choice": 2, "cell": {"a": 9.713}, "sites": [["Fe", "16c", 0, 0, 0], ["Pt", "16d", 0.5, 0.5, 0.5], ["O", "8a", 0.125, 0.125, 0.125], ["O", "48f", 0.3978, 0.125, 0.125]], "relaxed_in": "r²SCAN+U (U = 2.5 eV on Fe)", "starting_structure": "a calculated one from the Alexandria database"}, "ground_state": {"method": "r²SCAN+U", "program": "dft", "energy_above_hull_meV_per_atom": 54}, "notes_on_the_results": {"notes": ["By their coarse meshes of k-points, the list's energies can be several meV off.", "Spins are opposed in 2/3 of the Fe–Fe pairs at 3.43 Å. The spins form alternating (100) layers, 2.4 Å apart.", "This is the lowest state found from six collinear starts. The list's distances and energies, per Fe, are from rougher runs with fewer k-points, on the structure relaxed from parallel spins. With the two compared states relaxed and with the full k-points, this state lies 36 meV per Fe below parallel spins. The list leaves out the state without moments, which lies at +3549."]}}